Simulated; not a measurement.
{"formula": "MgO", "space_group": "Fm-3m", "property": "the optical frequencies, with the atoms that move in each", "method": {"name": "lattice dynamics at Γ, starting from the crystal as relaxed in HSE06+D3", "program": "our DFT code", "run_in": "HSE06+D3", "as_run": ["Our DFT code calculated the vibrations at Γ by perturbation theory in HSE06+D3, for the relaxed crystal."], "in_general": "The harmonic frequencies at the zone centre of the primitive cell are calculated in the ground state's own method and magnetic order, for a metal or an insulator. They leave out the longitudinal shift, anharmonicity and the rest of the zone, so they can't show that a crystal is stable. Against 15 or more crystals' measurements, r²SCAN's and HSE06's highest frequency was typically 2 or 3% off, more if soft. Our DFT code gives the force constants, or VASP the forces on displaced atoms, from which our own scripts take them. The scripts impose the crystal's symmetry and the acoustic sum rule, and find the modes."}, "notes": ["Our DFT code calculated the vibrations at Γ by perturbation theory in HSE06+D3, for the relaxed crystal."], "values": {"lowest_optical_vibration_at_Γ_in_cm⁻¹": 428, "highest_vibration_at_Γ_without_the_longitudinal_shift_in_cm⁻¹": 428}, "structure": {"cell": {"a": 4.151}, "sites": [["Mg", "4a", 0, 0, 0], ["O", "4b", 0.5, 0.5, 0.5]], "relaxed_in": "HSE06+D3", "starting_structure": "a measured one from the Crystallography Open Database"}, "notes_on_the_results": {"notes": ["Optical vibrations at Γ in cm⁻¹: 428 (×3). Its kinetic energy is 60% O and 40% Mg. In a polar crystal these are the transverse frequencies.", "Each element's frequency in cm⁻¹, if one of its atoms moved in every primitive cell, all in step, with the other atoms held, as a root mean square over sites and directions: Mg 270 and O 333. That leaves out the forces between an atom and its own copies, the nearest 2.9 Å away, so an atom that moved alone could be far faster. The root mean square of all the frequencies at Γ, with the three acoustic ones as zero, is 303 cm⁻¹."]}, "run_times": {"this_calculation": ["Our DFT code, HSE06+D3 DFPT Γ-point phonons with their ground state (2 atoms, 8×8×8 k-mesh): 8 s on 16 vCPUs (Intel Xeon)."]}}